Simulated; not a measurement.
{"defect": "a vacancy of Si", "passivant": "H", "place": "2.7 Å into the Si from interface 1, Si(001) under SiO₂", "stack": "SiO₂ on Si(001) (model 2)", "series": ["H at one Si vacancy (at Si114, a vacancy of Si) in a stack of SiO₂ on Si(001) (model 2), by the number of passivating atoms"], "model": "The clean cell has 257 atoms and is 12.2 × 12.2 Å in the plane. It repeats 18 Å of Si and 12 Å of amorphous SiO₂, with no vacuum. In the plane the Si has r²SCAN's lattice constant (a = 5.444 Å). The film is one small, fully bonded network of about 2.2 g/cm³, which stands in for the glass. The channel's atoms with one, two and three bonds to O number 5, 4 and 3 at interface 1, and 3, 4 and 5 at interface 2. The cell is one of 48 networks that were annealed by switching bonds under a model of springs, with six H atoms on chosen sorts of site. The learned potential PET-MAD relaxed the lowest, and r²SCAN chose among eight for a low energy, a clean gap, a small field in the channel and a usual density. The cell was aged until 47 anneals and pushes with PET-MAD proposed nothing that r²SCAN put 0.01 eV lower. r²SCAN then relaxed its atoms and its period. A real interface has many local structures, and this is only one.", "method": "Plane-wave PAW DFT in our DFT code, with waves that fade out about a cutoff of 510 eV and end at 561, the one k-point (¼, ¼, ¼) and 0.01 eV of Gaussian smearing. The meta-GGA r²SCAN and the screened hybrid HSE06 each relaxed all the atoms, at a fixed lattice. The learned potential PET-MAD, which knows no charge, relaxed 74 starts of the bare defect and 46 with the passivant, and proposed their forms. Rough neutral single points, and then the relaxed states' orbitals, suggested which charges could be stable with the Fermi level between about -0.2 and 1.4 eV on HSE06's scale below. No charge past ±4 was tried, nor past ±2 in a cell that differs from the clean one only by an O atom or an added H. r²SCAN relaxed the likeliest forms, and any that were built by rule, with the charge +4, +3, +2, +1, 0, −1, −2, −3 or −4 when bare and +3, +2, +1, 0, −1, −2 or −3 with the passivant. In each charge that the bare defect or the passivated one held, it also relaxed any new form among the lowest two that another learned potential found from those forms and 32 or more distortions. For the bare and the passivated defect that search had two rounds, whose starts and forms are counted together, repeats included. The second had more and other distortions, and handed up to twice as many forms to r²SCAN. HSE06 relaxed the lowest of them, and further starts. Each charge's lowest state was then solved again with a free spin and a search for lower electronic states. A charge counts only if it stays at the defect, and its periodic images are removed by this study's own solution of Komsa and Pasquarello's model for layered dielectrics. The single points are only of the charges that HSE06 holds. So small a cell can't show a shallow level. A layer's band edges are calculated apart, in the same functional on a k-mesh, and lined up by the potential at its inner atoms. They are the bulk material's, and lack a thin layer's confinement, though a monolayer's are those of the lone sheet. A crystal's have r²SCAN's shift from spin–orbit coupling, which nothing else has, and a glass's lie in the tails of its bands. No energy has vibrations or temperature.", "known_errors": "Against 10 measured activation energies of H₂'s reaction with dangling bonds and of the H's loss, with zero-point terms, HSE06 was 0.35 eV off on average (16% of their size). That missed our marks, but beat predicting no change between like cases. The others' mean misses were: HISS 0.36 eV (17%), r²SCAN 0.39 eV (18%). At the Si and Ge of a channel, its barriers counted from H₂ in the gas were on average 0.33 eV too low (21%), and its energies to free an H atom 0.48 eV too high (18%). Some of the measured barriers count from H₂ dissolved in the oxide, which could move that first error by 0.1 eV (6%) either way. Those are all in Si, SiGe, SiC or SiO₂, and no other material's, passivant's or step's energy was checked. r²SCAN's anharmonic X–H stretches were on average 2.6% from 12 measured ones, some of them on free surfaces. That failed our check, as it did no better between like cases than predicting no change. Against 10 measured levels of dangling bonds at Si and SiC under SiO₂, HSE06 was 0.58 eV off on average (28% of the gap). That failed our check, as it did no better between like cases than predicting no change. On Si its +1/0 levels were on average 0.31 eV too low (28%), and its 0/−1 levels 0.13 eV too high (12%). Against 46 measured levels of main-group defects in bulk crystals, placed in the middle of such stacks' channels, HSE06 gave a value for 43, and was 0.13 eV off on average (7% of the gap). That missed our marks, but beat predicting no change between like cases. Against 24 measured levels of transition metals placed likewise, HSE06 was 0.18 eV off on average (13% of the gap). That passed our check. Against 9 measured levels in insulators, which are less surely assigned, HSE06 gave a value for 7, and was 0.54 eV off on average (8% of the insulator's calculated gap), mostly too low. That missed our marks, but beat predicting no change between like cases. Against 36 measured valence offsets at insulators, HSE06 was 0.73 eV off on average (36% of their size), mostly too low. That missed our marks, but beat predicting no change between like cases. HSE06's isotropic hyperfine couplings were a median of 22% from 9 measured ones. That missed our marks, but beat predicting no change between like cases. This stack's HSE06 barrier for holes from Si into amorphous SiO₂, as a mean over its interfaces, is 0.73 eV (16%) under the median of 4 laboratories' measurements. This stack's HSE06 barrier for electrons from the valence edge of Si into amorphous SiO₂, as a mean over its interfaces, is 0.51 eV (12%) under the median of 2 laboratories' measurements. A 4×4 k-mesh moved r²SCAN's formation energies of seven defects by up to 0.03 eV (about 1%) in a stack on Si that is 12 Å wide, and a Si vacancy's by 0.18 eV (about 5%) in one of 11 Å. The search for forms had one round unless the method says two, and it can miss a lower one, above all in a glass. After one round, a harder search put some charge over 0.1 eV lower in r²SCAN in 18 of 70 random defects, by 0.55 eV on average (19% of those formation energies) and up to 1.3. After two, a third round did so in 8 of 50 others, by 0.47 eV on average (23% of those formation energies) and up to 1.0. A state with fewer than two unpaired electrons had our DFT code's light search for lower electronic states, and its standard one lowered none of 180 such states. In 139 defects, VASP's r²SCAN levels on the same structures differed by 0.02 eV on average (0.8% of the first layer's HSE06 gap). In 73 cases drawn at random, a wider search from another seed found a passivated form over 0.1 eV lower in r²SCAN for 21, by up to 3.44 eV (74% of its binding energy). In 69 cases, VASP's r²SCAN binding energy on the same structures differed by 0.03 eV on average (0.5%).", "notes": ["The lone interstitial: In HSE06's charge +1 it brings the new bonds Si45–H258 and Si54–H258. In HSE06's charge −1 it brings the new bond Si54–H258.", "At a level outside the gap of Si, one of the two charges would in time give its carrier to those bands. It stays at the defect here, since this thin cell's gap is wider or its own atoms hold it.", "Bare: In HSE06 these atoms have left their sites in the clean stack, by up to 4.1 Å: in charge +2, +1, 0, −1 and −2, O238. The energies and levels of such a charge include that rearrangement.", "Bare: In HSE06's charge +2 the defect's rebonding has left Si5 short of a bond, about 4 Å away and 1.5 Å into the Si from interface 1, Si(001) under SiO₂. A carrier on such an atom counts as staying at the defect, but the place given and the model of the images don't follow it there. ", "The interstitial H that some binding energies count from isn't at the named place in every charge. In HSE06 its charge −1 lies 8.9 Å into the Si."], "conventions": "Edges, levels and orbitals count from each functional's own valence edge of Si, where that layer comes nearest to the bare defect, though a lone interstitial inside that layer counts from the edge at its own place. A built-in field makes that edge vary with depth, which moves any energy that changes the charge. A binding energy is what it takes to remove the passivant, and a reaction energy is negative where passivation gives energy off. An energy at an edge or at mid-gap has the Fermi level there in Si, and each defect in its lowest held charge. Atoms keep their numbers in the clean stack, added ones follow those, and z runs across the layers. Each near atom is at its periodic image nearest the defect, so a bond may cross the cell's edge. An IAO charge is an atom's charge in our DFT code's intrinsic atomic orbitals.", "band_edges_eV": {"HSE06": {"Si": {"valence": 0.0, "conduction": 1.13}, "amorphous SiO₂": {"valence": -3.76, "conduction": 3.71}}, "HISS": {"Si": {"valence": 0.0, "conduction": 1.41}, "amorphous SiO₂": {"valence": -4.24, "conduction": 4.31}}, "TASK": {"Si": {"valence": 0.0, "conduction": 1.0}, "amorphous SiO₂": {"valence": -3.48, "conduction": 5.02}}, "r²SCAN": {"Si": {"valence": 0.0, "conduction": 0.76}, "amorphous SiO₂": {"valence": -3.16, "conduction": 3.2}}, "G₀W₀ from HSE06, in the bulk crystal, on HSE06's scale, with no like correction to the defect's levels": {"known_error": "G₀W₀'s edges aren't shown to be better than the hybrids'. It has no vertex terms or vibrations, its gap of Si is 1.41 eV, or 26% over the 1.12 measured at room temperature, and a start from r²SCAN made seven crystals' gaps 6 to 15% narrower.", "Si": {"valence": -0.55, "conduction": 0.86}}}, "binding_energy_eV": {"against a free H atom": {"at the valence edge": {"HSE06": 2.81}}}, "effect on the gap of Si": {"bare, it has a deep level in the gap; with the passivant, it has a deep level in the gap": ["HSE06", "HISS", "TASK", "r²SCAN"]}, "lowest_held_charges_as_the_Fermi_level_rises_through_that_gap": {"bare": {"HISS": ["+1", "0", "−1"], "TASK": ["0", "−1"], "r²SCAN": ["0", "−1"]}, "passivated": {"HSE06": ["0", "−1"], "HISS": ["+1", "0", "−1"], "TASK": ["0", "−1"], "r²SCAN": ["0", "−1"]}}, "charge_transition_levels_eV": {"bare": {"+1/0": {"HSE06": 0.08, "HISS": 0.4, "TASK": -0.12, "r²SCAN": -0.05}, "0/−1": {"HSE06": 0.64, "HISS": 0.8, "r²SCAN": 0.36}, "−1/−2": {"HSE06": 1.17, "HISS": 1.51, "TASK": 1.05, "r²SCAN": 0.93}}, "passivated": {"+1/0": {"HSE06": -0.02, "HISS": 0.09, "TASK": -0.22, "r²SCAN": -0.21}, "0/−1": {"HSE06": 0.56, "HISS": 0.9, "TASK": 0.41, "r²SCAN": 0.37}}}, "agreement_of_the_functionals": {"spread_of_the_binding_energy_at_mid-gap": "0.21 eV, or 7% of HSE06's binding energy", "all_give_the_reaction_with_the_elements_one_sign": true}, "bare_at_mid-gap_in_HSE06": [{"charge": "0", "net_spin_moment_mu_B": 0, "atoms": [{"atom": "Si102", "bonds_angstrom": {"Si91": 2.331, "Si111": 2.359, "Si94": 2.459, "Si128": 2.512}, "bond_angles_degrees": [89.2, 97.8, 104.4, 104.7, 114.0, 145.8], "iao_charge": 0.01, "iao_charge_in_the_clean_stack": -0.01}, {"atom": "Si104", "bonds_angstrom": {"Si95": 2.313, "Si113": 2.382, "Si93": 2.491}, "bond_angles_degrees": [100.4, 102.0, 109.9], "iao_charge": -0.02, "iao_charge_in_the_clean_stack": 0.0}, {"atom": "Si128", "bonds_angstrom": {"Si119": 2.395, "Si131": 2.397, "Si5": 2.399, "Si102": 2.512}, "bond_angles_degrees": [83.7, 95.4, 102.3, 110.3, 119.9, 140.9], "iao_charge_in_the_clean_stack": 0.49}, {"atom": "Si168", "bonds_angstrom": {"Si122": 2.325, "Si115": 2.394, "Si127": 2.543}, "bond_angles_degrees": [103.6, 108.8, 110.6], "iao_charge": -0.21, "iao_charge_in_the_clean_stack": -0.21}, {"atom": "Si5", "bonds_angstrom": {"O226": 1.632, "O238": 1.632, "Si111": 2.362, "Si128": 2.399}, "bond_angles_degrees": [91.8, 98.0, 113.7, 115.5, 116.3, 123.1], "iao_charge": 1.07, "iao_charge_in_the_clean_stack": 1.03}, {"atom": "Si120", "bonds_angstrom": {"O238": 1.623, "O256": 1.658, "Si109": 2.342, "Si107": 2.355}, "bond_angles_degrees": [102.4, 107.7, 107.9, 111.7, 112.1, 114.2], "iao_charge": 1.05, "iao_charge_in_the_clean_stack": 0.48}, {"atom": "O238", "bonds_angstrom": {"Si120": 1.623, "Si5": 1.632}, "bond_angles_degrees": [143.7], "iao_charge": -0.89, "iao_charge_in_the_clean_stack": -0.89}], "distances_across_the_defect_angstrom": {"Si102–Si128": 2.51, "Si104–Si168": 3.07, "Si102–Si168": 3.27, "Si128–Si168": 3.48, "Si104–Si128": 3.59, "Si102–Si104": 3.64}, "new_bonds_angstrom": {"Si5–Si128": 2.4, "Si102–Si128": 2.51, "Si120–O238": 1.62}, "broken_bonds_angstrom": {"Si5–Si120": 3.09, "Si128–O238": 3.4}, "largest_move_of_a_host_atom_angstrom": {"within 5 Å": 0.78, "beyond": 2.41}, "localised_orbitals": [{"eV": 0.89, "spin": "both", "filling": 0.0, "share_on_the_near_atoms": 0.67, "largest_shares": {"Si168": 0.19, "Si104": 0.19, "Si93": 0.06, "Si115": 0.05}}], "included_correction_for_periodic_images_eV": 0.0}], "passivated_in_HSE06": [{"charge": "+1", "net_spin_moment_mu_B": 0, "atoms": [{"atom": "H258", "bonds_angstrom": {"Si168": 1.506}, "iao_charge": -0.1}, {"atom": "Si102", "bonds_angstrom": {"Si91": 2.336, "Si111": 2.392, "Si94": 2.449, "Si128": 2.574}, "bond_angles_degrees": [94.0, 95.6, 103.9, 105.7, 110.8, 144.8], "iao_charge": -0.04, "iao_charge_in_the_clean_stack": -0.01}, {"atom": "Si104", "bonds_angstrom": {"Si95": 2.293, "Si113": 2.311, "Si93": 2.317}, "bond_angles_degrees": [115.6, 119.0, 119.8], "iao_charge": 0.19, "iao_charge_in_the_clean_stack": 0.0}, {"atom": "Si128", "bonds_angstrom": {"O238": 1.651, "Si119": 2.363, "Si131": 2.396, "Si102": 2.574}, "bond_angles_degrees": [96.4, 96.4, 98.2, 101.4, 111.1, 142.4], "iao_charge_in_the_clean_stack": 0.49}, {"atom": "Si168", "bonds_angstrom": {"H258": 1.506, "Si122": 2.317, "Si115": 2.358, "Si127": 2.414}, "bond_angles_degrees": [87.1, 100.6, 107.9, 113.0, 116.0, 123.7], "iao_charge": -0.11, "iao_charge_in_the_clean_stack": -0.21}], "distances_across_the_defect_angstrom": {"Si102–Si128": 2.57, "Si102–Si168": 3.66, "Si104–Si128": 3.8, "Si128–Si168": 3.95, "Si102–Si104": 4.05, "Si104–Si168": 4.62}, "new_bonds_angstrom": {"Si102–Si128": 2.57, "Si168–H258": 1.51}, "largest_move_of_a_host_atom_angstrom": {"within 5 Å": 0.66, "beyond": 0.7}, "localised_orbitals": [{"eV": 0.23, "spin": "both", "filling": 0.0, "share_on_the_near_atoms": 0.58, "largest_shares": {"Si104": 0.36}}], "included_correction_for_periodic_images_eV": 0.05}, {"charge": "0", "net_spin_moment_mu_B": 1, "atoms": [{"atom": "H258", "bonds_angstrom": {"Si168": 1.505}, "iao_charge": -0.09}, {"atom": "Si102", "bonds_angstrom": {"Si91": 2.341, "Si111": 2.388, "Si94": 2.448, "Si128": 2.541}, "bond_angles_degrees": [95.0, 95.5, 104.4, 105.2, 111.1, 143.8], "iao_charge": -0.02, "iao_charge_in_the_clean_stack": -0.01}, {"atom": "Si104", "bonds_angstrom": {"Si95": 2.325, "Si113": 2.329, "Si93": 2.336}, "bond_angles_degrees": [109.3, 112.0, 114.8], "iao_charge": -0.05, "iao_charge_in_the_clean_stack": 0.0}, {"atom": "Si128", "bonds_angstrom": {"O238": 1.662, "Si119": 2.372, "Si131": 2.388, "Si102": 2.541}, "bond_angles_degrees": [94.6, 96.4, 97.8, 100.5, 111.6, 143.6], "iao_charge": 0.44, "iao_charge_in_the_clean_stack": 0.49}, {"atom": "Si168", "bonds_angstrom": {"H258": 1.505, "Si122": 2.318, "Si115": 2.36, "Si127": 2.414}, "bond_angles_degrees": [87.2, 100.2, 108.2, 112.6, 116.2, 123.8], "iao_charge": -0.12, "iao_charge_in_the_clean_stack": -0.21}], "distances_across_the_defect_angstrom": {"Si102–Si128": 2.54, "Si104–Si128": 3.44, "Si102–Si168": 3.64, "Si102–Si104": 3.78, "Si128–Si168": 3.91, "Si104–Si168": 4.33}, "new_bonds_angstrom": {"Si102–Si128": 2.54, "Si168–H258": 1.51}, "largest_move_of_a_host_atom_angstrom": {"within 5 Å": 0.69, "beyond": 0.72}, "hirshfeld_spins": {"Si104": 0.46}, "hyperfine_couplings_MHz": [{"atom": "Si104", "isotope": "Si-29", "isotropic": -214.9, "principal_values": [-335.5, -155.3, -154.1]}, {"atom": "Si103", "isotope": "Si-29", "isotropic": -33.4, "principal_values": [-44.3, -28.4, -27.6]}, {"atom": "Si83", "isotope": "Si-29", "isotropic": -26.4, "principal_values": [-37.4, -21.5, -20.5]}, {"atom": "Si128", "isotope": "Si-29", "isotropic": -34.4, "principal_values": [-36.9, -34.4, -31.8]}], "localised_orbitals": [{"eV": -0.21, "spin": "up", "filling": 1.0, "share_on_the_near_atoms": 0.46, "largest_shares": {"Si104": 0.22, "Si83": 0.04, "Si93": 0.04, "Si84": 0.04}}, {"eV": 0.94, "spin": "down", "filling": 0.0, "share_on_the_near_atoms": 0.64, "largest_shares": {"Si104": 0.34, "Si128": 0.05}}], "included_correction_for_periodic_images_eV": 0.0}, {"charge": "−1", "net_spin_moment_mu_B": 0, "atoms": [{"atom": "H258", "bonds_angstrom": {"Si168": 1.505}, "iao_charge": -0.08}, {"atom": "Si102", "bonds_angstrom": {"Si91": 2.35, "Si111": 2.369, "Si94": 2.43, "Si128": 2.488}, "bond_angles_degrees": [94.6, 98.9, 105.2, 105.9, 111.7, 139.2], "iao_charge": -0.02, "iao_charge_in_the_clean_stack": -0.01}, {"atom": "Si104", "bonds_angstrom": {"Si93": 2.349, "Si113": 2.355, "Si95": 2.382}, "bond_angles_degrees": [99.4, 102.6, 108.1], "iao_charge": -0.24, "iao_charge_in_the_clean_stack": 0.0}, {"atom": "Si128", "bonds_angstrom": {"O238": 1.712, "Si131": 2.367, "Si119": 2.399, "Si102": 2.488}, "bond_angles_degrees": [87.7, 92.8, 94.9, 98.1, 112.6, 148.6], "iao_charge": 0.39, "iao_charge_in_the_clean_stack": 0.49}, {"atom": "Si168", "bonds_angstrom": {"H258": 1.505, "Si122": 2.32, "Si115": 2.364, "Si127": 2.412}, "bond_angles_degrees": [86.9, 100.1, 108.7, 111.7, 116.4, 124.3], "iao_charge_in_the_clean_stack": -0.21}], "distances_across_the_defect_angstrom": {"Si102–Si128": 2.49, "Si102–Si104": 3.55, "Si102–Si168": 3.61, "Si128–Si168": 3.79, "Si104–Si168": 4.11}, "new_bonds_angstrom": {"Si102–Si128": 2.49, "Si168–H258": 1.51}, "largest_move_of_a_host_atom_angstrom": {"within 5 Å": 0.8, "beyond": 0.77}, "localised_orbitals": [{"eV": 0.28, "spin": "both", "filling": 1.0, "share_on_the_near_atoms": 0.6, "largest_shares": {"Si104": 0.25, "Si128": 0.08, "Si102": 0.05, "Si93": 0.05}}], "included_correction_for_periodic_images_eV": 0.06, "near_atoms_angstrom": {"H258": [0.25, 0.05], "Si168": [1.21, 0.97, 1.25], "Si102": [-1.55, 1.31, -1.05], "Si128": [-2.22, -0.49, 0.53], "Si104": [-0.36, -2.04, -1.06], "Si94": [0.36, 1.96, -2.41], "Si122": [1.15, -0.75, 2.81], "Si95": [1.53, -1.56, -2.42], "Si127": [0.04, 3.06, 1.5], "Si115": [3.27, 1.04, 0.1], "Si131": [-1.64, -1.91, 2.34], "O221": [-0.25, -1.51, 3.11], "O238": [-3.16, 0.58, 1.48], "O255": [2.18, -1.82, 2.18], "Si105": [2.3, 2.71, -1.23], "Si106": [3.48, -0.94, -1.19], "Si111": [-2.07, 3.19, 0.29], "Si113": [-3.9, 0.12], "Si91": [-3.27, 0.85, -2.6], "Si93": [-1.93, -2.82, -2.63], "Si119": [-4.26, -1.58, -0.11]}}], "hydrogen's_vibrations_in_r²SCAN": {"charge": "−1", "stretches_with_only_that_bond's_atoms_moving_per_cm": [{"bond": "Si168–H258", "length_angstrom": 1.502, "with_H": {"harmonic": 2082, "anharmonic_fundamental": 1991}, "with_D": {"harmonic": 1498, "anharmonic_fundamental": 1451}}], "harmonic_modes_of_its_H_with_all_other_atoms_held_per_cm": [610, 639, 2051], "their_zero_point_energy_eV": {"H": 0.205, "D": 0.145}}, "higher_forms_with_the_passivant": {"charge +1": {"HSE06": [{"eV_higher": 0.03, "net_spin_moment_mu_B": 0, "new_bonds_angstrom": {"Si102–Si128": 2.54, "Si104–H258": 1.5, "Si168–O234": 1.91}}], "r²SCAN": [{"net_spin_moment_mu_B": 0, "new_bonds_angstrom": {"Si102–Si128": 2.55, "Si104–H258": 1.5, "Si168–O234": 1.92}}, {"eV_higher": 0.4, "net_spin_moment_mu_B": 0, "new_bonds_angstrom": {"Si102–Si128": 2.61, "Si104–H258": 1.5}}, {"eV_higher": 0.55, "net_spin_moment_mu_B": 0, "new_bonds_angstrom": {"Si128–H258": 1.55}}, {"eV_higher": 0.66, "net_spin_moment_mu_B": 0, "new_bonds_angstrom": {"Si102–H258": 1.49, "Si168–O234": 1.92}}, {"eV_higher": 0.7, "net_spin_moment_mu_B": 0, "new_bonds_angstrom": {"Si102–Si168": 2.52, "Si115–H258": 1.75, "Si168–H258": 1.7}, "broken_bonds_angstrom": {"Si115–Si168": 3.36}}]}, "charge 0": {"r²SCAN": [{"eV_higher": 0.08, "net_spin_moment_mu_B": 1, "new_bonds_angstrom": {"Si102–Si128": 2.54, "Si104–H258": 1.5}}, {"eV_higher": 0.57, "net_spin_moment_mu_B": 1, "new_bonds_angstrom": {"Si102–H258": 1.49}}, {"eV_higher": 0.71, "net_spin_moment_mu_B": 1, "new_bonds_angstrom": {"Si128–H258": 1.51}}, {"eV_higher": 1.12, "net_spin_moment_mu_B": 1, "new_bonds_angstrom": {"Si102–Si168": 2.48, "Si168–H258": 1.5}, "broken_bonds_angstrom": {"Si115–Si168": 3.39}}]}, "charge −1": {"r²SCAN": [{"eV_higher": 0.25, "net_spin_moment_mu_B": 0, "new_bonds_angstrom": {"Si102–Si128": 2.53, "Si104–H258": 1.5}}, {"eV_higher": 0.31, "net_spin_moment_mu_B": 0, "new_bonds_angstrom": {"Si102–Si128": 2.45, "Si104–Si128": 2.38, "Si119–O238": 1.79, "Si168–H258": 1.5}, "broken_bonds_angstrom": {"Si128–O238": 2.7}}, {"eV_higher": 0.76, "net_spin_moment_mu_B": 0, "new_bonds_angstrom": {"Si102–H258": 1.49}}, {"eV_higher": 1.0, "net_spin_moment_mu_B": 0, "new_bonds_angstrom": {"Si102–Si168": 2.63, "Si128–H258": 1.5}}]}}, "charges_tried_and_not_held_with_the_passivant": {"r²SCAN": {"+3": "a hole lay in the stack's own filled states, wholly or in part", "+2": "a hole lay in the stack's own filled states, wholly or in part", "−3": "an electron lay in the stack's own empty states, wholly or in part"}}, "run_times": ["r²SCAN relaxation in our DFT code, 29 runs (257 to 258 atoms): 65 to 490 s each on 16 vCPUs (AMD EPYC).", "search of the defect's forms with the learned potential PET-MAD, 6 runs (256 to 258 atoms): 248 to 525 s each on 16 vCPUs (AMD EPYC, Intel Xeon).", "r²SCAN single point with a search for lower states in our DFT code, 4 runs (257 to 258 atoms): 109 to 141 s each on 16 vCPUs (AMD EPYC).", "r²SCAN rough single points on the proposed forms in our DFT code, 11 runs (256 to 258 atoms): 64 to 150 s each on 16 vCPUs (AMD EPYC, AMD EPYC 9755).", "r²SCAN relaxation in our DFT code, 124 runs (256 to 257 atoms): 11 to 33 s each on one H100.", "relaxations with a learned potential, and not DFT, 22 runs (256 to 258 atoms): 3 to 15 s each on one shared H100.", "r²SCAN single point with a search for lower states in our DFT code, 14 runs (256 to 257 atoms): 11 to 34 s each on one H100.", "HSE06 relaxation in our DFT code, 4 runs (257 to 258 atoms): 16 to 23 s each on one H200.", "HSE06 single point with a search for lower states in our DFT code, 4 runs (257 to 258 atoms): 32 to 42 s each on one H200.", "HSE06 relaxation in our DFT code, 12 runs (256 to 257 atoms): 15 to 29 s each on one H100.", "HSE06 single point with a search for lower states in our DFT code, 8 runs (256 to 257 atoms): 34 to 41 s each on one H100.", "HISS single point with a search for lower states in our DFT code, 8 runs (256 to 257 atoms): 47 to 58 s each on one H100.", "HISS single point with a search for lower states in our DFT code (257 atoms): 46 s on one H200.", "TASK single point with a search for lower states in our DFT code, 8 runs (256 to 257 atoms): 11 to 16 s each on one H100.", "TASK single point with a search for lower states in our DFT code (257 atoms): 122 s on 16 vCPUs (AMD EPYC).", "r²SCAN displacements of hydrogen in our DFT code (257 atoms): 662 s on 16 vCPUs (Intel Xeon 6975P-C)."]}